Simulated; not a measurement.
{"formula": "ZnNiFe4O8", "space_group": "R3m", "property": "lattice thermal conductivity", "of": {"temperature_K": 600}, "method": {"name": "the phonons' Boltzmann equation with three-phonon, four-phonon and isotope scattering but none by spins, and wave-like tunnelling between branches, on forces from r²SCAN+U", "program": "The DFT code, phono3py 4.13 and FourPhonon 1.3, with our own scripts for the force constants", "known_error": "In our test of r²SCAN near 300 K on 44 crystals that are bonded in three dimensions, it lay typically 13% above single crystals' measured values and 50% above polycrystals', and one in ten was off by a factor of 2. None of those was a metal or a magnet, or held hydrogen."}, "notes": ["The crystal is taken as perfectly ordered, and any mixing of its elements on one kind of site, as in a solid solution, would usually lower the conductivity, and greatly if their masses differ widely.", "The conductivity is a mean over directions, for the perfect lattice as it is at 0 K, whether or not that survives to this temperature.", "The force constants were fitted to the forces in 100 randomly displaced supercells, with Born charges found by perturbation theory with PBEsol+U, on the crystal as relaxed in that, with a U of 3.5 eV on Fe and 6.2 eV on Ni.", "The forces are those of the ferrimagnetic state that was calculated, at 0 K. Heat that the spins carry is left out, and so is their scattering of phonons. That scattering would lower the lattice's part, above all where the spins are disordered. In our test at 300 K, MnF₂, MnO and MnTe, and NiO and Fe₂O₃ with a U, came out at 0.7 to 1.4 times their measured conductivities, but Cr₂O₃ at 3.4 times.", "The strongest bonds set the cubic forces' share, which says little of a loosely held atom.", "The carriers' medians are weighted by the heat that each mode carries, and that of the free path needn't be the product of the other two. These medians follow whichever modes still carry the heat, so more scattering can raise them.", "Branches are counted from the lowest at each wavevector.", "The phonons' mesh has 729 wavevectors, and a listed mode's share of the heat is that of all its equivalent wavevectors together. The modes nearest Γ also stand for the longer waves that the mesh misses, so their shares, and those of the lowest frequencies, depend on the mesh.", "Tunnelling between branches is in the conductivity, and is left out of the shares of the heat and of the medians.", "An element's sites are numbered in the order in which the structure lists them.", "The heat capacity and the diffusivity too are the vibrations' alone.", "Wavevectors q are in the reciprocal axes of the conventional cell.", "The remaining notes are on the crystal's structure and ground state.", "In our tests on oxides, the gap in r²SCAN with a U missed measured ones by 0.5 eV on average, and was about as often too wide as too narrow.", "r²SCAN+U can choose the wrong magnetic order, or give one to a crystal that really has none."], "structure": {"cell": {"a": 5.959, "c": 14.468}, "sites": [["Zn", "3a", 0, 0, 0], ["Ni", "3a", 0, 0, 0.3774], ["Fe", "3a", 0, 0, 0.7553], ["Fe", "9b", 0.1647, 0.8353, 0.2118], ["O", "3a", 0, 0, 0.136], ["O", "3a", 0, 0, 0.6224], ["O", "9b", 0.1596, 0.8404, 0.4655], ["O", "9b", 0.1783, 0.8217, 0.9555]], "relaxed_in": "r²SCAN+U (U = 2.4 eV on Ni and 2.5 eV on Fe)", "starting_structure": "a calculated one from the Materials Project"}, "values": {"conductivity_W_per_m_K": 9.3, "conductivity_by_axis_W_per_m_K": {"a": 9.4, "b": 9.4, "c": 9.1}, "isotopically_pure_conductivity_W_per_m_K": 9.3, "conductivity_in_100_nm_grains_W_per_m_K": 5.4, "conductivity_by_axis_within_one_100_nm_grain_W_per_m_K": {"a": 5.5, "b": 5.5, "c": 5.1}, "frequency_below_which_heat_is_carried_in_100_nm_grains_cm-1": {"50%": 87, "90%": 238}, "percent_of_heat_by_the_lowest_three_branches_in_100_nm_grains": 80, "lattice_thermal_diffusivity_mm2_per_s": 2.6, "isochoric_heat_capacity_MJ_per_m3_K": 3.64, "heat_carriers": {"median_free_path_nm": 71, "median_speed_km_per_s": 3.8, "median_lifetime_ps": 17, "percent_of_heat_capacity_that_carries_half_the_heat": 0.38}, "frequency_below_which_heat_is_carried_cm-1": {"50%": 66, "90%": 156}, "percent_of_heat_by_frequency_cm-1": {"0 to 25": 4, "25 to 50": 22, "50 to 75": 30, "75 to 100": 21, "100 to 125": 11, "125 to 150": 2, "150 to 175": 1, "175 to 200": 1, "200 to 225": 2, "225 to 250": 2, "over 250": 5}, "percent_of_heat_by_branch": {"1": 25, "2": 39, "3": 25, "4": 1, "5": 1, "6": 1, "7 to 42": 10}, "modes_that_carry_the_most_heat": [{"branch": 3, "at": "q = (1/9, 0, 0)", "equivalent_wavevectors": 6, "frequency_cm-1": 55, "speed_km_per_s": 7.5, "lifetime_ps": 29, "percent_of_heat": 7.4}, {"branch": 2, "at": "q = (1/9, 0, 0)", "equivalent_wavevectors": 6, "frequency_cm-1": 28, "speed_km_per_s": 3.9, "lifetime_ps": 66, "percent_of_heat": 4.6}, {"branch": 2, "at": "q = (0, 1/9, 1/3)", "equivalent_wavevectors": 6, "frequency_cm-1": 42, "speed_km_per_s": 3.9, "lifetime_ps": 65, "percent_of_heat": 4.2}, {"branch": 2, "at": "q = (1/9, 0, 1/3)", "equivalent_wavevectors": 6, "frequency_cm-1": 42, "speed_km_per_s": 4.0, "lifetime_ps": 62, "percent_of_heat": 4.2}, {"branch": 1, "at": "q = (1/9, 0, 0)", "equivalent_wavevectors": 6, "frequency_cm-1": 25, "speed_km_per_s": 3.5, "lifetime_ps": 70, "percent_of_heat": 3.9}, {"branch": 1, "at": "q = (0, 1/9, 1/3)", "equivalent_wavevectors": 6, "frequency_cm-1": 42, "speed_km_per_s": 3.9, "lifetime_ps": 55, "percent_of_heat": 3.6}, {"branch": 3, "at": "q = (1/9, 0, 1/3)", "equivalent_wavevectors": 6, "frequency_cm-1": 77, "speed_km_per_s": 7.1, "lifetime_ps": 16, "percent_of_heat": 3.5}, {"branch": 3, "at": "q = (0, 0, 1/3)", "equivalent_wavevectors": 2, "frequency_cm-1": 56, "speed_km_per_s": 7.3, "lifetime_ps": 30, "percent_of_heat": 2.9}], "heat_capacity_weighted_anharmonic_linewidth_percent_of_frequency": 3.5, "cubic_forces_at_classical_thermal_displacements_percent_of_harmonic": 24, "four_phonon_percent_of_heat_carrying_phonons_scattering": 9, "tunnelling_percent_of_conductivity": 7}, "ground_state": {"method": "r²SCAN+U", "program": "dft", "energy_above_hull_meV_per_atom": 8, "magnetic_order": "ferrimagnetic"}, "notes_on_the_results": {"notes": ["The conductivity would be 9% higher without four-phonon scattering, and unchanged in the relaxation-time approximation.", "Our own correction for the longest sound waves, which phono3py's mesh samples poorly, gives 16% of the conductivity.", "The grains' walls are taken to scatter every phonon. The conductivity in grains includes 0.64 W/(m K) of tunnelling, which was calculated again with the walls' scattering added to the modes' widths. The values by axis within one grain include tunnelling.", "Tunnelling isn't calculated again for the mean values without four-phonon scattering and with one isotope of each element, but is held at 0.64 W/(m K).", "By the fitted force constants, the lowest optical mode at Γ is 132 cm⁻¹, moving the atoms mostly perpendicular to c, with 92% of its kinetic energy on Fe (92% on Fe2); and the lowest mode of the waves that double the cell, at q = (0, 0, 3/2), is 93 cm⁻¹, moving the atoms mostly perpendicular to c, with 61% of its kinetic energy on Fe (54% on Fe2), 23% on O and 15% on Zn. A mode can be low because its atoms are heavy, so these shares needn't show which atom is held most loosely.", "A separate calculation of its harmonic spectrum, by frozen waves, found no imaginary mode at its own wavevectors."]}, "run_times": {"this_property": ["Drawing of randomly displaced supercells: 2 s on 4 vCPUs (AMD EPYC).", "r²SCAN+U single point, 104 runs (spin-polarised): from 13 s (42 atoms, 12 k-points) to 50 s (70 atoms, 12 k-points) on 16 vCPUs, summing to 49 min.", "PBEsol+U single point, 2 runs (14 atoms, spin-polarised): 11 s (4×4×4 k-mesh) and 28 s (7×7×7 k-mesh) on 4 vCPUs (AMD EPYC).", "PBEsol+U relaxation (14 atoms, 4×4×4 k-mesh, spin-polarised, 5 steps): 21 s on 4 vCPUs (AMD EPYC).", "PBEsol+U single point with band energies (14 atoms, 7×7×7 k-mesh, bands at 61 k-points, spin-polarised): 16 s on 16 vCPUs (AMD EPYC).", "PBEsol+U single point with band energies, 2 runs (14 atoms, 7×7×7 k-mesh, spin-polarised): 38 s (bands at 19 k-points) and 38 s (bands at 15 k-points) on 4 vCPUs (AMD EPYC).", "PBEsol+U DFPT permittivity and Born charges with their ground state (14 atoms, 5×5×5 k-mesh, further k-points of its own for the field's response, spin-polarised): 44 s on 16 vCPUs (AMD EPYC).", "phono3py and FourPhonon, phonon Boltzmann transport with three-phonon scattering and randomly sampled four-phonon processes, after a fit of force constants to given forces (14 atoms, 729 three-phonon q-points): 5.7 min on 16 vCPUs (AMD EPYC).", "Together these used 15 vCPU-hours."]}}